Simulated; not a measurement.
{"formula": "BaY2O4", "space_group": "Pnma", "property": "Seebeck coefficient against doping and temperature", "of": {"carriers": "holes"}, "method": {"name": "Boltzmann equation at a constant relaxation time, on r²SCAN's bands with spin–orbit coupling", "program": "The DFT code and BoltzTraP2 26.3.1", "known_error": "In our only tests with gaps over 1 eV in r²SCAN, on three oxides and TiCoSb, whose gaps reach 2.2 eV, it fell short of all 14 measured coefficients, typically by a third. Our checks add no k-points between the lines that a note describes, so a value can occasionally be off by several times what they show, above all where many bands cross near an edge, as in a supercell."}, "notes": ["Each mass is that of one parabolic band with as many holes and the same conductivity or Seebeck coefficient.", "The values without an axis are for grains of all orientations side by side.", "While one sign of carrier conducts, the coefficient depends on how the relaxation time changes with energy, and not on its length. The second set of values has scattering in proportion to the density of states, which in doped crystals missed measurements by more, nearly always falling short, and sometimes had the wrong sign.", "Doping only moves the Fermi level in the static crystal's bands, which is crude at 10²¹ per cm³. Phonon drag and polarons are left out, and whether the crystal can be so doped or so heated isn't calculated.", "The remaining notes are on the crystal's structure and ground state.", "The gap in r²SCAN is typically 20 to 30% too narrow, by our tests."], "caution": "Some of these results are doubtful; see the notes after them.", "structure": {"cell": {"a": 10.412, "b": 3.455, "c": 12.127}, "sites": [["Ba", "4c", 0.2468, 0.25, 0.1491], ["Y", "4c", 0.0735, 0.25, 0.3889], ["Y", "4c", 0.078, 0.25, 0.8911], ["O", "4c", 0.0709, 0.25, 0.5742], ["O", "4c", 0.2906, 0.25, 0.8405], ["O", "4c", 0.384, 0.25, 0.5183], ["O", "4c", 0.4813, 0.25, 0.283]], "relaxed_in": "r²SCAN", "starting_structure": "a calculated one from the Materials Project"}, "values": {"net_doping_per_cm3": [1e+18, 1e+19, 1e+20, 1e+21], "seebeck_coefficient_microvolt_per_K": {"300 K": [670, 472, 281, 120], "600 K": [774, 576, 379, 191], "900 K": [825, 627, 429, 235]}, "seebeck_coefficient_with_scattering_by_density_of_states_microvolt_per_K": {"300 K": [572, 375, 185, 50], "600 K": [692, 494, 298, 118], "900 K": [757, 559, 361, 171]}, "seebeck_coefficient_by_axis_microvolt_per_K": {"a": {"300 K": [707, 509, 314, 136], "600 K": [782, 584, 385, 190], "900 K": [819, 620, 422, 224]}, "b": {"300 K": [672, 475, 286, 136], "600 K": [789, 591, 394, 206], "900 K": [837, 638, 440, 245]}, "c": {"300 K": [647, 449, 257, 88], "600 K": [749, 551, 354, 169], "900 K": [814, 616, 419, 228]}}, "conductivity_over_relaxation_time_1e18_per_ohm_m_s": {"300 K": [0.0085, 0.085, 0.81, 6.1], "600 K": [0.005, 0.05, 0.49, 4.3], "900 K": [0.0035, 0.035, 0.35, 3.2]}, "conductivity_over_relaxation_time_by_axis_1e18_per_ohm_m_s": {"a": {"300 K": [0.0056, 0.056, 0.56, 5.1], "600 K": [0.004, 0.04, 0.4, 3.6], "900 K": [0.0028, 0.028, 0.27, 2.5]}, "b": {"300 K": [0.0096, 0.095, 0.91, 7.1], "600 K": [0.0062, 0.062, 0.61, 5.5], "900 K": [0.0046, 0.046, 0.45, 4.2]}, "c": {"300 K": [0.01, 0.1, 0.96, 6.2], "600 K": [0.0049, 0.049, 0.48, 3.8], "900 K": [0.0031, 0.031, 0.31, 2.7]}}, "fermi_level_below_the_valence_band_top_eV": {"300 K": [-0.13, -0.07, -0.01, 0.07], "600 K": [-0.35, -0.23, -0.11, 0.02], "900 K": [-0.59, -0.41, -0.23, -0.04]}, "conductivity_mass_in_electron_masses": {"300 K": [3.3, 3.3, 3.5, 4.6], "600 K": [5.6, 5.6, 5.7, 6.5], "900 K": [8.1, 8.1, 8.2, 8.9]}, "seebeck_mass_in_electron_masses": {"300 K": [3.9, 3.9, 4.1, 4.5], "600 K": [4.4, 4.4, 4.4, 4.4], "900 K": [4.4, 4.4, 4.4, 4.3]}, "highest_power_factor_over_relaxation_time_1e10_W_per_m_K2_s": {"300 K": 9.4, "600 K": 16, "900 K": 17}, "doping_at_that_power_factor_per_cm3": {"300 K": 6e+20, "600 K": 1e+21, "900 K": 1e+21}, "seebeck_coefficient_at_that_power_factor_microvolt_per_K": {"300 K": 156, "600 K": 191, "900 K": 235}, "gap_of_these_bands_eV": 3.86}, "ground_state": {"method": "r²SCAN", "program": "dft", "energy_above_hull_meV_per_atom": 0, "magnetic_order": "none"}, "notes_on_the_results": {"notes": ["The bands have a gap of 3.86 eV, against a gap of 3.86 eV without spin–orbit coupling.", "The sums count the calculated bands' states within 1.2 eV of the band edges, with BoltzTraP2's limit on the Fermi function's argument (fd._FD_XMAX) set to 60. For the second set, our script finds the mean squared velocity at each energy in bins of 0.005 meV, on up to eight randomly shifted k-meshes.", "BoltzTraP2 interpolated the bands from 231 k-points that symmetry leaves distinct, and misses further points near the edges by about 1 meV. The crystal's lattice planes lie up to 12.1 Å apart, so each k-point near a band edge was put on a line of 12 across the zone, at right angles to those planes. As a check, the sums were repeated with lines of half as many, and with a Fourier series that is smoother from one line to the next, each time with other random shifts. That changes the given tables of Seebeck coefficients and conductivities by 5% or less, with a coefficient's size taken as at least 86 μV/K and at most 500.", "The highest power factor is sought among the dopings of 10¹⁷ to 10²¹ per cm³ that give the coefficient the carriers' own sign, and leave the Fermi level within 0.5 eV of the gap. At 600 and 900 K it is still rising at one of those limits.", "The remaining notes are on the crystal's structure and ground state.", "Learned potentials relaxed some other structures of this formula and put them higher, and DFT didn't calculate them, so one may still be lower."]}, "run_times": {"this_property": ["r²SCAN+SOC single point with band energies, 4 runs (28 atoms, 24 k-points): from 45 s (bands at 28 k-points) to 2.6 min (bands at 135 k-points) on 16 vCPUs, summing to 5.4 min.", "BoltzTraP2, band interpolation and Boltzmann transport, 3 runs (28 atoms, 28 bands): from 16 s to 19 s (both of those: 231 irreducible k-points) on 4 vCPUs (AMD EPYC), summing to 52 s.", "Together these used 90 vCPU-minutes."]}}